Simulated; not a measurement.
{"material": "amorphous Zr₃₉La₂₂Si₂₀Y₁₉ oxide", "nominal_atomic_percent": {"La": 7.87, "O": 64.22, "Si": 7.16, "Y": 6.8, "Zr": 13.95}, "how_its_cells_were_made": "The learned potential PET-MAD-S 1.6 cooled 6 melts of about 100 atoms (starting temperature 3600 to 4400 K) at 80 to 98 K/ps, with its pressure corrected to DFT's, to 45% of their starting temperature, and then to 300 K in a few ps. VASP, in r²SCAN+rVV10 without spin, then relaxed each glass's atoms and volume at 0 K. Springs kept the hot anions from pairing. So fast a quench leaves more disorder than a real glass has, and the composition may really crystallise or unmix.", "cell": "Number 2 of 6. One cell's values scatter about the glass's.", "atoms_in_the_cell": {"La": 7, "O": 63, "Si": 7, "Y": 7, "Zr": 14}, "structure": {"method": "A learned potential's quench, last relaxed in r²SCAN+rVV10 by our DFT code.", "cubic_cell_side_angstrom": 10.935, "positions_angstrom": {"La": [[2.91, 7.65, 8.53], [7.66, 8.06, 9.96], [10.03, 10.2, 8.26], [1.42, 8.96, 1.1], [5.94, 4.4, 4.11], [6.94, 1.66, 10.44], [2.33, 0.52, 9.29]], "O": [[1.97, 2.3, 10.78], [9.36, 2.7, 0.03], [5.21, 6.46, 5.3], [9.55, 9.99, 4.16], [10.32, 8.64, 6.12], [2.39, 7.12, 2.7], [0.29, 4.08, 9.84], [3.75, 8.17, 0.16], [8.26, 8.84, 1.34], [7.74, 7.48, 6.02], [0.21, 8.14, 3.36], [10.74, 1.47, 9.04], [1.2, 10.06, 4.66], [9.08, 5.49, 10.26], [6.89, 9.07, 3.89], [3.23, 5.09, 7.95], [1.18, 4.68, 4.32], [2.82, 1.74, 6.04], [7.89, 5.92, 8.16], [7.1, 1.08, 3.93], [6.12, 10.53, 5.87], [1.37, 9.26, 9.6], [0.79, 6.4, 7.94], [1.65, 4.78, 1.64], [5.97, 4.52, 7.2], [5.31, 9.52, 1.84], [10.48, 10.54, 1.47], [9.99, 6.12, 4.51], [4.92, 6.61, 2.77], [2.16, 6.07, 10.19], [5.28, 1.4, 0.97], [6.95, 4.07, 10.13], [6.73, 6.69, 0.59], [3.92, 4.02, 0.04], [10.52, 4.62, 6.46], [8.69, 10.44, 10.32], [5.47, 10.01, 10.07], [8.92, 3.43, 8.5], [7.53, 5.94, 3.06], [9.98, 4.64, 2.36], [5.36, 2.53, 5.54], [9.48, 2.18, 3.13], [0.4, 2.19, 5.22], [3.8, 0.66, 3.96], [8.02, 0.59, 1.6], [7.19, 3.08, 2.16], [8.06, 3.63, 5.13], [4.14, 3.56, 2.69], [6.36, 1.12, 8.2], [3.74, 2.45, 8.76], [3.67, 10.1, 7.46], [8.84, 0.27, 6.45], [0.1, 7.07, 0.86], [9.8, 7.8, 9.02], [1.62, 1.85, 2.48], [4.08, 9.19, 4.6], [2.36, 7.07, 5.89], [1.44, 3.18, 7.55], [5.33, 7.85, 8.16], [3.41, 4.42, 5.52], [7.6, 9.37, 7.84], [1.13, 0.35, 7.09], [3.22, 10.68, 0.54]], "Si": [[10.8, 9.04, 4.62], [8.08, 4.69, 9.19], [1.24, 1.9, 6.59], [4.49, 9.63, 0.42], [7.95, 1.78, 2.74], [8.93, 10.27, 1.0], [10.11, 2.86, 9.51]], "Y": [[8.04, 4.86, 1.21], [7.31, 1.83, 6.24], [0.02, 0.68, 3.48], [9.67, 6.63, 6.77], [0.31, 3.17, 1.25], [2.67, 2.94, 4.12], [3.53, 5.92, 1.15]], "Zr": [[5.53, 10.61, 3.65], [0.45, 6.13, 2.87], [0.03, 6.35, 9.92], [7.99, 9.5, 5.6], [4.35, 3.39, 7.04], [6.23, 6.52, 6.98], [3.61, 2.32, 1.18], [9.92, 4.09, 4.61], [3.64, 7.28, 4.34], [2.95, 10.61, 5.6], [1.63, 5.19, 6.42], [2.48, 4.0, 9.55], [5.76, 10.16, 7.92], [6.72, 7.59, 2.41]]}}, "density": {"method": "The volume that VASP's r²SCAN+rVV10 gave after the learned potential's quench.", "known_error": "It was 4% from the measured density (root mean square) in 45 oxide glasses and dense films.", "g_per_cm3": 5.18}, "thermal_conductivity": {"method": "Calculated by the harmonic theory of Allen and Feldman, in r²SCAN+rVV10 without spin, by our plane-wave PAW DFT code. That relaxed the cell's atoms again at its volume, to 0.003 eV/Å, and found its force constants by perturbation theory, at 500 eV and Γ. They were interpolated to 4×4×4 wavevectors, with the long-ranged forces of the Born charges. A mode's diffusivity sums its couplings to the others by the heat flux, and we gave that sum's delta function a Gaussian's standard deviation of 1.1 meV, which is four spacings of the lower half of the modes. The modes have Bose–Einstein statistics, and the structure is frozen at every temperature. Anharmonicity, the long free paths of sound waves, any electrons' heat and a film's interfaces are left out.", "known_error": "It usually reads low, and it failed its check on films. For about 55 bulk oxide glasses at room temperature, it gave a median 0.8 of the measured value, and 0.65 to 1.1 for eight in ten. About a quarter of those were measured as diffusivities, which we multiplied by our own heat capacities. For 19 oxide and nitride films the median was 0.8 too, but that range was 0.5 to 1.6, and it predicted the changes between one laboratory's films no better than assuming none. In–Zn and In–Ga–Zn oxides read 0.45 to 0.75, and no oxide of Hf or Zr could be checked. Other temperatures are nearly unchecked, and the cold values can be much lower still, as Si₃N₄'s was at 100 K.", "at_300_k_w_per_m_k": 0.803, "along_x_y_and_z_at_300_k_w_per_m_k": [0.771, 0.81, 0.828], "by_temperature_w_per_m_k": {"100 K": 0.402, "150 K": 0.559, "200 K": 0.671, "250 K": 0.749, "300 K": 0.803, "400 K": 0.87, "500 K": 0.906, "600 K": 0.928}}, "dielectric_response": {"method": "Perturbation theory in r²SCAN+rVV10 by our DFT code, on a shifted 2×2×2 mesh, with the ions' part from the harmonic modes at Γ. One soft mode can dominate that part in a cell.", "known_error": "These weren't themselves checked against measurements. In 356 oxide cells both constants were a median 2% above those of a method in VASP, whose static constant erred by about 25% against measured oxides. That one was 1.6 to 1.8 times too high for five of nine films with much La or Zr, and only 0.4 to 0.6 of the four highest measured constants, those of Nb₂O₅, SrTa₂O₆, LaLuO₃ and a bismuth borate.", "electronic_dielectric_constant": 4.0, "static_dielectric_constant": 17.8, "mean_born_charges_e": {"La": 4.19, "O": -2.35, "Si": 3.44, "Y": 3.8, "Zr": 4.85}}, "run_times": ["r²SCAN+rVV10 relaxation, perturbation theory with a field and Allen–Feldman sums in our DFT code (98 atoms): 513 s on 16 vCPUs (AMD EPYC)."]}